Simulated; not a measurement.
{"formula": "CaLa2Ag3", "space_group": "P4/mmm", "property": "Bader charges", "method": {"name": "r²SCAN, with Bader's analysis of the density", "program": "our DFT code", "known_error": "In our tests on over 100 crystals, our DFT code's and VASP's mean charges of an element differed by 0.01 e in the median, and by about 0.3 e at most, in perchlorates, where our DFT code's match a calculation with all the electrons."}, "notes": ["Sites are numbered by element in the order of the structure's list, and are given only where an element's atoms differ by 0.05 e or more.", "A Bader charge is not an oxidation state: in a salt it's usually smaller, and in an alloy it also counts how the atoms share the space.", "Our own script averages the atoms' charges, and gives any maximum of the density on a bond between two like atoms of a non-metal or metalloid to those atoms.", "Electrons between the atoms, as in an electride, count as an atom's unless the density has a maximum there."], "structure": {"cell": {"a": 3.749, "c": 11.471}, "sites": [["Ca", "1a", 0, 0, 0], ["La", "2g", 0, 0, 0.3279], ["Ag", "1d", 0.5, 0.5, 0.5], ["Ag", "2h", 0.5, 0.5, 0.1619]], "relaxed_in": "r²SCAN", "starting_structure": "a calculated one from the Alexandria database"}, "values": {"mean_charges_e": {"Ca": 1.34, "La": 1.31, "Ag": -1.32}, "charges_of_unlike_sites_e": {"Ag1": -1.28, "Ag2": -1.34}, "mean_basin_volumes_Å3": {"Ca": 15.4, "La": 24.8, "Ag": 32.1}}, "ground_state": {"method": "r²SCAN", "program": "our DFT code", "energy_above_hull_meV_per_atom": 23, "magnetic_order": "none"}, "run_times": {"this_property": ["Our DFT code, r²SCAN single point with Bader charges (6 atoms, 588 k-points): 17 s on 4 vCPUs (AMD EPYC)."]}}